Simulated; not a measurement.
{"formula": "Ta5Pt3", "space_group": "Cmmm", "property": "relaxed structure and formation energy", "method": {"name": "r²SCAN", "program": "dft", "known_error": "On alloys and other crystals with few anions or none in our tests, it missed measured formation enthalpies by 0.05 eV per atom and volumes by 1.5% on average. Its competing phases and elements may have used any of our builds. Put on one zero, their energies agreed within 0.13 meV per atom in nine of ten, but about one magnetic run in fifty ended in another state."}, "notes": ["A learned potential took the relaxation's first steps, and DFT finished it. No distortion of lower symmetry was looked for, except any that an order of spins or orbitals brings, so the crystal may be unstable against one.", "The values with spin–orbit coupling rest on a further run, with no atom moved. All the others leave it out.", "The hull is built from a list of measured and predicted phases of these elements, in the same method. Most of those were relaxed by a learned potential and then loosely by DFT, which in a few left the potential's cell as it was.", "In our tests the cohesive energies of 22 transition metals missed by 0.4 eV per atom on average, and a compound carries its elements' errors in proportion.", "The states at the Fermi level are averaged over about 0.1 eV.", "A label such as Ta1 counts that element's sites, in the structure's order.", "The formation energy is relative to bcc Ta and fcc Pt.", "Our list of phases has no other structure of this formula, so none was compared."], "structure": {"cell": {"a": 7.716, "b": 8.424, "c": 4.121}, "sites": [["Ta", "2a", 0, 0, 0], ["Ta", "4e", 0.25, 0.25, 0], ["Ta", "4j", 0, 0.2706, 0.5], ["Pt", "2b", 0.5, 0, 0], ["Pt", "4h", 0.2429, 0, 0.5]], "relaxed_in": "r²SCAN", "before_relaxation": {"source": "a calculated one from the Alexandria database", "space_group": "Cmmm", "cell": {"a": 7.835, "b": 8.418, "c": 4.131}, "sites": [["Ta", "2a", 0, 0, 0], ["Ta", "4e", 0.25, 0.25, 0], ["Ta", "4j", 0, 0.2692, 0.5], ["Pt", "2b", 0.5, 0, 0], ["Pt", "4h", 0.2434, 0, 0.5]]}}, "values": {"formation_energy_eV_per_atom": -0.495, "energy_above_hull_meV_per_atom": 80, "cohesive_energy_eV_per_atom": 7.6, "band_gap_eV": 0.0, "states_at_fermi_level_per_eV_per_atom": 0.73, "unenhanced_sommerfeld_coefficient_mJ_per_K2_per_mol_of_atoms": 1.72, "density_g_per_cm3": 18.47, "volume_Å3_per_atom": 16.74, "magnetic_order": "none", "formation_energy_with_spin_orbit_eV_per_atom": -0.499, "band_gap_with_spin_orbit_eV": 0.0, "states_at_fermi_level_with_spin_orbit_per_eV_per_atom": 0.71, "dimensions_of_bonding": 3, "is_polar": false, "nearest_neighbours_Å": {"Ta–Pt": 2.77, "Ta–Ta": 2.83}, "neighbours": {"Ta1": "4 Pt at 2.79 Å and 8 Ta (4 at 2.86 and 4 at 3.07 Å) [cuboctahedron]", "Ta2": "6 Ta (4 at 2.83 and 2 at 2.86 Å) and 6 Pt (2 at 2.86 and 4 at 2.95 Å) [cuboctahedron]", "Ta3": "6 Pt (2 at 2.77, 2 at 2.83 and 2 at 2.95 Å) and 6 Ta (4 at 2.83 and 2 at 3.07 Å) [cuboctahedron]", "Pt1": "8 Ta (4 at 2.83 and 4 at 2.86 Å) and 4 Pt at 2.86 Å [cuboctahedron]", "Pt2": "10 Ta (2 at 2.77, 2 at 2.79 and 6 at 2.95 Å) and 2 Pt at 2.86 Å [cuboctahedron]"}, "lowest_mixture_of_other_formulas": [{"formula": "Ta3Pt", "space_group": "Pm-3n", "share_of_atoms": 0.5, "formation_energy_eV_per_atom": -0.46, "structure_is_by_analogy": true}, {"formula": "TaPt", "space_group": "P4/mmm", "share_of_atoms": 0.5, "formation_energy_eV_per_atom": -0.69, "structure_is_by_analogy": true}], "energy_above_that_mixture_meV_per_atom": 80}, "notes_on_the_results": {"notes": ["No lower state came from starting with parallel or opposed spins."]}, "run_times": {"relaxation_and_ground_state": ["The learned potential PET-MAD, first guess at the structure, which DFT may not use (8 atoms): 12 s on 4 vCPUs (AMD EPYC).", "r²SCAN single point, 11 runs: from 5 s (8 atoms, 252 k-points, light settings) to 41 s (16 atoms, 126 k-points, spin-polarised, light settings) on 4 vCPUs, summing to 3.4 min.", "r²SCAN single point (8 atoms, 252 k-points, spin-polarised, light settings): 7 s on 16 vCPUs (AMD EPYC).", "r²SCAN relaxation (8 atoms, 300 k-points, 6 steps): 15 s on 4 vCPUs (Intel Xeon 6975P-C).", "r²SCAN single point with band energies (8 atoms, 336 k-points, bands at 274 k-points): 55 s on 4 vCPUs (Intel Xeon Platinum 8259CL).", "r²SCAN single point with density of states (8 atoms, 128 k-points, 1,024-point k-mesh for the density of states): 31 s on 4 vCPUs (Intel Xeon).", "r²SCAN+SOC single point with density of states (8 atoms, 128 k-points, 1,024-point k-mesh for the density of states): 15 s on 16 vCPUs (AMD EPYC).", "Together these used 27 vCPU-minutes."]}}